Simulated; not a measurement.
{"formula": "Cu2CrCl6", "space_group": "P-1", "property": "magnetic ground state among collinear orders", "method": {"name": "r²SCAN+U+rVV10 (U = 1 eV on Cr)", "program": "dft", "known_error": "On oxides and halides with a U in our tests, it told rightly whether a magnet has a net moment or is an antiferromagnet in 158 of 184, missed measured ordered moments by 0.3 μB on average, and gave an order to 10 of 11 that really have none. Its competing phases and elements may have used any of our builds. Put on one zero, their energies agreed within 0.13 meV per atom in nine of ten, but about one magnetic run in fifty ended in another state."}, "notes": ["The moments are spins alone, and a site's is that within a sphere whose radius is about 0.4 of its atom's shortest bond.", "A label such as Cl2 counts that element's sites, in the structure's order.", "The polarisation is averaged over about 0.1 eV.", "r²SCAN binds monovalent Cu in halides too weakly against divalent Cu and the metal, by 0.3 to 0.5 eV for each Cu atom in our tests against measurement. So it makes the real CuCl, CuBr and CuI unstable, and halides with less Cu too stable."], "caution": "Some of these results are doubtful; see the notes after them.", "values": {"magnetic_order": "ferrimagnetic", "kind_of_order_is_decided_in_this_method": false, "net_moment_μB_per_formula_unit": 2.0, "magnetisation_T": 0.13, "site_moments_μB": {"Cu": -0.34, "Cr": 2.75, "Cl2": -0.05, "Cl1": -0.06, "Cl3": -0.08}, "spin_polarisation_at_fermi_level_percent": 100, "whole_band_gap_of_the_insulating_spin_eV": 2.86, "list_of_orders_from_another_structure_or_filling": [{"order": "parallel spins on Cr with Cu opposed", "energy_meV_per_magnetic_atom": -22}, {"order": "spins opposed in half of the Cr–Cr pairs at 6.01 Å, none at 6.64 Å and all at 6.67 Å", "energy_meV_per_magnetic_atom": -5.7}, {"order": "spins opposed in half of the Cr–Cr pairs at 6.01 Å, none at 6.64 Å and none at 6.67 Å", "energy_meV_per_magnetic_atom": -4.3}, {"order": "spins opposed in half of the Cr–Cr pairs at 6.01 Å, all at 6.64 Å and all at 6.67 Å", "energy_meV_per_magnetic_atom": -4.0}, {"order": "parallel spins", "energy_meV_per_magnetic_atom": 0}, {"order": "spins opposed in all of the Cr–Cr pairs at 6.01 Å, all at 6.64 Å and none at 6.67 Å", "energy_meV_per_magnetic_atom": 8.1}]}, "structure": {"cell": {"a": 6.012, "b": 6.015, "c": 6.637, "alpha": 116.57, "beta": 90.56, "gamma": 116.88}, "sites": [["Cu", "2i", 0.329, 0.6728, 0.0009], ["Cr", "1a", 0, 0, 0], ["Cl", "2i", 0.1014, 0.8571, 0.2463], ["Cl", "2i", 0.2288, 0.8207, 0.7566], ["Cl", "2i", 0.388, 0.4607, 0.2142]], "relaxed_in": "r²SCAN+U+rVV10 (U = 1 eV on Cr)", "starting_structure": "a calculated one, made by putting other elements into a structure from the Materials Project or the Crystallography Open Database and relaxing it with the learned potential PET-OMat"}, "ground_state": {"method": "r²SCAN+U+rVV10", "program": "dft", "energy_above_hull_meV_per_atom": 20}, "notes_on_the_results": {"notes": ["By their coarse meshes of k-points, the list's energies can be several meV off.", "The runs in the list of orders had another structure, spin state or filling of the orbitals than the ground state, so their energies don't measure the coupling of its spins.", "The crystal's relaxation moved far from the starting structure.", "The crystal's relaxation began in space group R-3 with 9 atoms in the primitive cell, and didn't keep that symmetry.", "The magnetic order is undecided, since the lowest states are too close to rank with confidence. One of them has opposed spins and no net moment, and the values are for another.", "This is the lowest state found from 28 collinear starts. The list's distances and energies, per Cr, are from rougher runs with fewer k-points, on one structure close to the final one. With the two compared states relaxed and with the full k-points, the best other state whose large spins aren't parallel (spins opposed in all of the pairs at 6.01 Å, none at 6.64 Å and all at 6.67 Å) lies 0.7 meV per Cr higher.", "The starting structure's symmetry leaves electrons in a partly filled degenerate level, so strains that split it were tried too, and led to this state.", "Parallel spins gain 126 meV per Cr on leaving the crystal's symmetry, under which the electrons share a degenerate level's orbitals equally. That comes from filling some of those orbitals rather than others, together with the distortion, and mostly from the filling if the atoms hardly move.", "The electrons with a U may settle in several states, and this is the lowest that a search found in this cell. A run that starts from free atoms' orbitals, with high parallel spins, ends instead in another metallic state. That lies 8 meV per atom above the lowest state that a search of the orbitals finds, with both on a starting guess that a learned potential had relaxed and DFT hadn't.", "It is a half-metal, with its gap in the minority spin.", "The crystal comes out as a metal with its U, which suits insulators: a U favours moments, and an order of charges or orbitals that would open a gap can be missed."]}}